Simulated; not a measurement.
{"formula": "La6YAg2", "space_group": "C2/m", "property": "Bader charges", "method": {"name": "r²SCAN, with Bader's analysis of the density", "program": "our DFT code", "known_error": "In our tests on over 100 crystals, our DFT code's and VASP's mean charges of an element differed by 0.01 e in the median, and by about 0.3 e at most, in perchlorates, where our DFT code's match a calculation with all the electrons."}, "notes": ["Sites are numbered by element in the order of the structure's list, and are given only where an element's atoms differ by 0.05 e or more.", "A Bader charge is not an oxidation state: in a salt it's usually smaller, and in an alloy it also counts how the atoms share the space.", "Our own script averages the atoms' charges, and gives any maximum of the density on a bond between two like atoms of a non-metal or metalloid to those atoms."], "caution": "Some of these results are doubtful; see the notes after them.", "values": {"mean_charges_e": null}, "structure": {"cell": {"a": 13.169, "b": 3.796, "c": 12.364, "beta": 107.73}, "sites": [["La", "4i", 0.0307, 0, 0.3285], ["La", "4i", 0.3078, 0, 0.4038], ["La", "4i", 0.3116, 0, 0.1255], ["Y", "2a", 0, 0, 0], ["Ag", "4i", 0.3662, 0, 0.8202]], "relaxed_in": "r²SCAN", "starting_structure": "a calculated one from the Alexandria database"}, "ground_state": {"method": "r²SCAN", "program": "our DFT code", "energy_above_hull_meV_per_atom": 7, "magnetic_order": "ferrimagnetic", "kind_of_order_is_decided_in_this_method": false}, "notes_on_the_results": {"notes": ["A run for this analysis departs from the ground state's: a moment differs by 0.19 μB. So one of the two isn't converged, or they are in different states. For that reason its figures, which follow, don't count as the crystal's values.", "Bader charges, in e, as each element's mean: La +0.34, Y +1.21 and Ag −1.63.", "Where an element's atoms differ, their charges by site are: La1 +0.42, La2 +0.20 and La3 +0.40.", "The atoms' regions have mean volumes, in Å³, of: La 34.2, Y 22.1 and Ag 33.5.", "The remaining notes are on the crystal's structure and ground state.", "The magnetic order is undecided, since the lowest states are too close to rank with confidence. DFT often gives a metal weak moments that the real one lacks, so this one's may not be real."]}, "run_times": {"this_property": ["Our DFT code, r²SCAN single point with Bader charges, 2 runs (9 atoms, 320 k-points, spin-polarised): 2.1 to 2.8 min each on 16 vCPUs (AMD EPYC)."]}}